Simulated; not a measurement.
{"film": "amorphous Ga–Zn oxide (Ga:Zn = 1:2)", "defect": "one added H", "method": "Plane-wave PAW DFT in VASP 6.6.1, with the potentials In_d, Ga_d_GW, Zn, O and H, at 450 eV, in a periodic amorphous cell of about 72 metal atoms, made self-consistent at the one k-point (¼, ¼, ¼). Each run begins with a rough one in PBEsol, which in a charged cell gives a BRMIX warning, as it starts from neutral atoms. Every run is a single point at a structure that r²SCAN relaxed in our DFT code, in a cell that a learned potential had quenched. A defect's structure is a minimum from a search about one site. It needn't be the lowest there, nor its charge the stable one. The cell has one defect for about 100 O, and a uniform background cancels any charge. Its O are matched to the perfect film's by the least movement, which also names any vacant site, and a distance from the defect is from the nearest of that site and its H. r²SCAN and LAK are meta-GGAs, and HSE06 is a screened hybrid. A hyperfine coupling, as ESR or ENDOR sees it, is between the cell's one unpaired electron and a nucleus, with the atoms at rest, scalar relativity and no spin–orbit coupling. It has an isotropic (Fermi contact) part and a dipolar one, and its principal values include both. The core's polarisation is included for O, and left out for the metals. The nuclear g-factors are 5.586 for ¹H, −0.758 for ¹⁷O, 1.231 for ¹¹⁵In, 1.344 for ⁶⁹Ga and 0.350 for ⁶⁷Zn, from PySCF's table. An atom's spin is that within its own sphere, so the atoms' spins add up to less than one, and H's small sphere holds only about 37% of a neutral H atom's. The spread is the share of the atoms over which the spin lies, by the participation ratio of their spins' sizes. The pattern's standard deviation is that in field of all the ESR lines together, resolved splittings included, from the couplings of all the cell's In, Ga and H, taken as those isotopes, over all directions, at a g of 2 and in a much greater field. It isn't one line's width, and where one nucleus gives most of it, ESR may see separate lines. In, Ga and Zn count as bonded to O within 2.65, 2.35 and 2.5 Å, and to H within 2.45, 2.2 and 2.25, and H to O within 1.3.", "film's_making": "The film is modelled by 7 cubic, periodic and stoichiometric cells of 156 atoms, with no surface and no hydrogen of their own. A learned potential cooled each from a melt, at 30 K/ps from 1,900 to 700 K, at no pressure. Most compositions were cooled more slowly, but those like this one then tend to crystallise. 1 more of this film's cells was dropped for beginning to crystallise. r²SCAN relaxed the cells to zero pressure, though a cube keeps a shear stress of about 1 GPa, and aged them: it put a vacancy (neutral, and +2) or a proton at each O, or a hydride beside each metal atom, relaxed, undid that and relaxed again, and kept any form that was over 0.04 eV lower with no O–O or metal–metal bond. A wider search can still find lower ones. A sputtered or ALD film isn't made so, and its structure may differ.", "known_errors": "Such a form is almost never the stable one, and many sites have none. Of about 2,100, 99% lay over the mean of the two neighbouring charges in HSE06, and a neutral H atom by 1.7 to 3.2 eV. In eight small radicals in r²SCAN, each element's largest principal values were on average within 3% of those of PySCF with all electrons. In another, whose spin lies in a p orbital of O, r²SCAN's isotropic part there was 50% too large, and HSE06's 4%. At a Zn with spin in its d shell, the core's term that is left out can exceed the isotropic coupling. In six defects' cells in r²SCAN, four k-points moved the largest isotropic coupling by at most 3%, though in three the gap closed, so a larger cell, which wasn't tried, might not hold the electron so. LAK's and HSE06's values are at r²SCAN's structure, and would differ at their own. No second code has repeated a film.", "lab_check": "Against the largest principal values at ten nuclei, of interstitial Zn in ZnSe, H in CaF₂, muonium in MgO and the radicals ZnH, GaO and InO, HSE06's median miss was 5%, with eight within 30%, which passes our bars of 15% and three quarters. r²SCAN's was 5%, and LAK's 6%. But the only Ga and In among them, in GaO and InO, were 46 and 68% too small in HSE06, 30 and 44% in r²SCAN, and 10 and 12% in LAK. We found no measured coupling of a vacancy, or in a film.", "series": "Hyperfine couplings: added H atoms in amorphous Ga–Zn oxide (Ga:Zn = 1:2)", "cell": {"name": "cell 4, site 152", "atoms_with_no_defect": "Ga24 Zn48 O84", "side_Å": 12.56, "film's_density_g/cm³": 5.14}, "charge": "0", "hydrogen_is": "a hydroxyl", "atoms_within_4_Å_of_the_defect_or_described_below,_by_their_numbers_in_this_cell,_xyz_in_Å": "H 156: 0.00 0.00 0.00; O 110: -0.19 0.74 0.61; Ga 17: 1.47 1.46 1.22; O 127: -0.51 -1.98 -1.36; Zn 69: -1.83 1.72 0.06; Ga 22: 1.58 0.75 -1.86; Zn 26: -1.68 -0.55 2.08; Zn 54: -0.36 -2.72 0.36; O 137: -0.05 -1.75 2.14; Zn 68: -0.68 -0.60 -2.62; O 83: 2.43 1.47 -0.33; O 103: -2.94 0.29 0.86; O 96: 1.89 0.52 2.75; O 129: 1.00 2.02 -3.02; O 149: -1.77 2.87 1.71; O 152: 2.70 -0.56 -2.59; O 126: 3.33 -1.78 0.47; Zn 29: 0.55 -0.50 3.83; O 128: -2.28 0.30 -3.21; Zn 60: 1.88 3.77 -3.06; Zn 30: 3.92 2.75 -0.51", "electrons": "one more than O²⁻, OH⁻, H⁻ and H₂ need", "energy_over_the_mean_of_the_two_neighbouring_charges'_forms_(at_−1,_the_one_that_was_searched_as_H⁻_on_metal)_in_HSE06_in_dft,_which_is_positive_if_this_form_is_never_the_stable_one_eV": 1.03, "spin's_spread": {"r²SCAN": 0.049, "LAK": 0.047, "HSE06": 0.041}, "atom_with_the_most_spin_in_its_sphere": {"r²SCAN": "Ga 22", "LAK": "Ga 22", "HSE06": "Ga 22"}, "nuclei,_which_are_any_H_and_the_atoms_with_the_most_spin_or_contact_density": [{"nucleus": "¹H of atom 156", "neighbours_(and_how_many_O_each_metal_has)": "nearest O at 0.977 and 2.46 Å; its O has Ga at 1.91 Å (4 O), Zn at 1.99 Å (4 O), Zn at 2.46 Å (5 O)", "spin_in_s,_p_and_d": {"r²SCAN": "-0.002 0.004 0.000", "LAK": "-0.002 0.005 0.000", "HSE06": "-0.002 0.004 0.000"}, "isotropic_coupling_MHz": {"r²SCAN": -8.3, "LAK": -10.7, "HSE06": -10.2}, "principal_values_MHz": {"r²SCAN": [4.7, -11.0, -18.5], "LAK": [3.9, -13.9, -22.1], "HSE06": [3.7, -13.4, -21.0]}}, {"nucleus": "⁶⁹Ga of atom 22", "neighbours": "O at 1.82, 1.87 and 1.90 Å; nearest metal Zn at 2.74 Å", "from_the_defect_Å": 2.55, "in_the_perfect_film": "O at 1.82, 1.88, 1.89 and 1.94 Å; nearest metal Ga at 2.74 Å", "moved_from_there_Å": 0.34, "spin_in_s,_p_and_d": {"r²SCAN": "0.088 0.092 0.011", "LAK": "0.092 0.095 0.010", "HSE06": "0.096 0.100 0.014"}, "isotropic_coupling_MHz": {"r²SCAN": 1716, "LAK": 1796, "HSE06": 1839}, "principal_values_MHz": {"r²SCAN": [1653, 1655, 1841], "LAK": [1728, 1729, 1932], "HSE06": [1770, 1771, 1976]}}, {"nucleus": "¹⁷O of atom 129", "neighbours_(and_how_many_O_each_metal_has)": "Ga at 1.82 Å (3 O), Zn at 1.95 Å (5 O), Zn at 1.96 Å (4 O)", "from_the_defect_Å": 3.78, "in_the_perfect_film": "Ga at 1.82 Å (4 O), Zn at 1.94 Å (4 O), Zn at 1.96 Å (4 O)", "moved_from_there_Å": 0.21, "spin_in_s,_p_and_d": {"r²SCAN": "0.008 0.067 0.000", "LAK": "0.008 0.071 0.000", "HSE06": "0.009 0.068 0.000"}, "isotropic_coupling_MHz": {"r²SCAN": -71, "LAK": -73, "HSE06": -73}, "principal_values_MHz": {"r²SCAN": [-57, -58, -98], "LAK": [-60, -60, -100], "HSE06": [-59, -59, -101]}}, {"nucleus": "¹⁷O of atom 127", "neighbours_(and_how_many_O_each_metal_has)": "Zn at 1.87 Å (3 O), Zn at 1.88 Å (4 O), Zn at 1.98 Å (4 O)", "from_the_defect_Å": 2.46, "in_the_perfect_film": "Zn at 1.83 Å (3 O), Zn at 1.87 Å (4 O), Zn at 1.97 Å (4 O)", "moved_from_there_Å": 0.22, "spin_in_s,_p_and_d": {"r²SCAN": "0.008 0.059 0.000", "LAK": "0.008 0.062 0.000", "HSE06": "0.008 0.055 0.000"}, "isotropic_coupling_MHz": {"r²SCAN": -67.4, "LAK": -69.1, "HSE06": -67.0}, "principal_values_MHz": {"r²SCAN": [-55.7, -56.0, -90.4], "LAK": [-58.0, -58.2, -91.1], "HSE06": [-55.7, -56.3, -89.1]}}, {"nucleus": "⁶⁷Zn of atom 68", "neighbours": "O at 1.87, 1.94 and 1.95 Å; nearest metal Ga at 2.74 Å", "from_the_defect_Å": 2.77, "in_the_perfect_film": "O at 1.83, 1.88 and 1.94 Å; nearest metal Zn at 2.87 Å", "moved_from_there_Å": 0.37, "spin_in_s,_p_and_d": {"r²SCAN": "0.016 0.026 0.020", "LAK": "0.015 0.027 0.019", "HSE06": "0.019 0.030 0.018"}, "isotropic_coupling_MHz": {"r²SCAN": 72.1, "LAK": 63.6, "HSE06": 80.3}, "principal_values_MHz": {"r²SCAN": [62.8, 68.0, 85.6], "LAK": [53.8, 58.9, 78.2], "HSE06": [70.7, 75.4, 94.7]}}, {"nucleus": "⁶⁷Zn of atom 60", "neighbours": "O at 1.96, 1.97, 1.98 and 1.99 Å; nearest metal Ga at 3.14 Å", "from_the_defect_Å": 5.21, "in_the_perfect_film": "O at 1.92, 1.96, 1.99 and 2.03 Å; nearest metal Zn at 2.93 Å", "moved_from_there_Å": 0.16, "spin_in_s,_p_and_d": {"r²SCAN": "0.004 0.003 0.003", "LAK": "0.004 0.003 0.003", "HSE06": "0.004 0.003 0.002"}, "isotropic_coupling_MHz": {"r²SCAN": 17.9, "LAK": 16.3, "HSE06": 15.5}, "principal_values_MHz": {"r²SCAN": [16.6, 17.3, 19.9], "LAK": [15.0, 15.7, 18.3], "HSE06": [14.3, 14.8, 17.3]}}, {"nucleus": "⁶⁷Zn of atom 30", "neighbours": "O at 1.97, 1.98, 2.01, 2.15 and 2.36 Å; nearest metal Zn at 2.76 Å", "from_the_defect_Å": 4.82, "in_the_perfect_film": "O at 1.95, 2.00, 2.05, 2.13 and 2.26 Å; nearest metal Zn at 2.95 Å", "moved_from_there_Å": 0.26, "spin_in_s,_p_and_d": {"r²SCAN": "0.003 0.002 0.001", "LAK": "0.003 0.002 0.001", "HSE06": "0.003 0.002 0.001"}, "isotropic_coupling_MHz": {"r²SCAN": 15.0, "LAK": 13.5, "HSE06": 13.2}, "principal_values_MHz": {"r²SCAN": [14.2, 14.6, 16.0], "LAK": [12.8, 13.1, 14.6], "HSE06": [12.6, 12.9, 14.2]}}], "ESR_pattern's_standard_deviation_mT": {"whole": {"r²SCAN": 68.7, "LAK": 71.9, "HSE06": 73.6}, "without_the_nucleus_that_adds_most": {"r²SCAN": 1.4, "LAK": 1.1, "HSE06": 0.8}}, "run_times": ["r²SCAN single point with spin, and hyperfine couplings, in VASP (157 atoms): 1,396 s on 16 vCPUs (AMD EPYC).", "LAK single point with spin, and hyperfine couplings, in VASP (157 atoms): 1,187 s on 16 vCPUs (Intel Xeon).", "HSE06 single point with spin, and hyperfine couplings, in VASP (157 atoms): 4,036 s on 32 vCPUs (Intel Xeon)."]}